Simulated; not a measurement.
{"formula": "Cu2ZnSnS4", "space_group": "I-42m", "property": "point defect", "of": {"defect": "Ni on Sn's site"}, "method": {"name": "r²SCAN supercell at one k-point, searched from several starting structures in PBEsol, corrected for its size, and set against HSE06's band edges", "program": "VASP 6.6.1, with our DFT code for the band edges and the permittivity, and pydefect 0.10.1 for the correction", "known_error": "Twenty-nine levels of Ti to Cu, nearly all in tetrahedral semiconductors, were 0.2 eV from measured ones on average, but both in gaps of over 3.5 eV were 0.8 too high; formation energies were 0.5 eV off for Schottky and Frenkel pairs, nearly all in halides, and a like calculation of neutral oxygen vacancies was 0.8 eV off."}, "notes": ["Charges from +2 to −4 were calculated, in a supercell of 48 atoms whose images lie 10.1 Å apart. There, at one mean-value k-point, away from Γ, VASP relaxed 31 defect structures with PBEsol, and then, with r²SCAN, the best at each charge that the defect held. A relaxation stops, often at its first step in the second functional, once it is predicted to gain under 4 meV more in the first or 8 meV in the second, and that gain is counted. One that runs out of steps may have up to 50 meV left. The size correction (after Kumagai and Oba) uses a static permittivity of 10.5 to 11.2 by axis, from our DFT code's perturbation theory with r²SCAN. That functional gives this crystal a direct gap of only 0.33 eV, so the permittivity is a rough one, from a coarse k-mesh that avoids the points of high symmetry.", "Where Ni has a partly filled d or f shell, its levels are less sure, since r²SCAN misplaces such a shell.", "Only the nearest neighbours are listed, so longer bonds may be left out.", "The remaining notes are on the crystal's structure and ground state.", "r²SCAN puts Cu's and Ag's filled d levels too high, so such a compound's gap is typically 0.6 to 1.1 eV too narrow, and can close."], "caution": "Some of these results are doubtful; see the notes after them.", "values": {"host_band_gap_eV": 1.16, "stable_charges": null, "transition_levels": [{"charges": "0/-1", "above_valence_band_eV": null, "below_conduction_band_eV": null}], "formation_energy_with_fermi_level_at_valence_band_top_eV": {"0": null, "-1": 1.68, "-2": 2.97}, "formation_energy_with_fermi_level_in_mid_gap_eV": 1.1, "growth_for_these_energies": {"favours_the_defect": "most", "chemical_potentials_from_elements_at_0_K_eV": {"Ni": -0.29, "Sn": -0.26}, "in_equilibrium_with": ["the phases into which the crystal would decompose, in its place", "solid ZnS from the Materials Project", "solid Cu₃SnS₄ from Alexandria", "solid NiSnS (structure by analogy)", "solid Cu₂NiSn₃S₈ from the Materials Project"]}, "unpaired_electrons": {"-1": 3}}, "structure": {"cell": {"a": 5.404, "c": 10.855}, "sites": [["Cu", "4d", 0, 0.5, 0.25], ["Zn", "2a", 0, 0, 0], ["Sn", "2b", 0, 0, 0.5], ["S", "8i", 0.2424, 0.2424, 0.1328]], "relaxed_in": "r²SCAN", "starting_structure": "a calculated one from the Materials Project"}, "ground_state": {"method": "r²SCAN", "program": "our DFT code", "energy_above_hull_meV_per_atom": 5, "magnetic_order": "none"}, "notes_on_the_results": {"notes": ["Aligned by the mean electrostatic potential, HSE06's valence-band top lies 0.68 eV below r²SCAN's, and its conduction-band bottom 0.12 eV above r²SCAN's, whose gap is 0.35 eV with the supercell's settings. These values leave out spin–orbit coupling, which hardly changes the ground state's gap. Unless it is said below, a deep level stays put while those edges move, so its depth changes by that edge's shift.", "The level (0/−1) isn't given: a further hole may well be held like the one before it, but this method can't show how deeply.", "At a charge of −1, with three unpaired electrons and 52% of the atoms' spin on one Ni, it has 4 S at 2.27 Å, where Sn had 4 S at 2.44 Å. At a charge of +2, it has 4 S at 2.20 Å, where Sn had 4 S at 2.44 Å.", "These energies put the crystal 5 meV per atom above its competing phases of other formulas, which is within the functional's error, so it is taken as level with them, which narrows the chemical potentials' range or fixes them.", "These further numbers aren't settled. By r²SCAN's own states, at +2, +1, 0, −1, −2, −3 and −4, (0/−1) lies 0.02 eV inside the valence band, and (+2/−1) lies 0.26 eV above the valence-band top. A carrier in a wide orbital is counted from its band edge there, and moves with it from r²SCAN to HSE06. The energy of so spread a hole depends on the cell. At its one k-point, the perfect crystal's highest filled level lies 0.30 eV below the valence-band top.", "The energy at a charge of +2 turns on whether one of its orbitals shifts with a band edge from r²SCAN to HSE06, so neither that nor its levels are settled. Whether a charge more positive than 0 is stable isn't known, since that turns on an energy that this method can't give.", "These numbers aren't settled, and are only for information. The charges that came out stable are +2 and −1. With the Fermi level at the valence-band top, the formation energy came out at 0.90 eV at a charge of +2 and 1.60 eV or less at 0. A bound isn't a run's energy, but that of the next charge with a weakly bound carrier added. Counted from the valence-band top, the runs put the level (+2/−1) at 0.26 eV.", "With the Fermi level at the valence-band top, the formation energy is 5.25 eV at a charge of −3 and 7.94 eV at −4. By these runs those charges are never stable, and in a larger cell the defect may not keep them.", "Another form of this crystal is 3 meV per atom lower, so this one may be unstable to a distortion that this supercell can't hold."]}, "run_times": {"this_property": ["Our DFT code, HSE06 single point with band energies (8 atoms, 5×5×5 k-mesh, bands at 1 k-point): 46 s on 16 vCPUs (AMD EPYC).", "Our DFT code, r²SCAN single point with band energies (8 atoms, 147 k-points, bands at 4 k-points): 7 s on 4 vCPUs (AMD EPYC).", "Our DFT code, r²SCAN DFPT permittivity and Born charges with their ground state (8 atoms, 75 k-points): 5.6 min on 4 vCPUs (AMD EPYC).", "Our DFT code, r²SCAN DFPT Γ-point phonons with their ground state (8 atoms, 75 k-points): 5.6 min on 16 vCPUs (AMD EPYC).", "pydefect, finite-size charge corrections, 32 runs: 1 to 4 s each on 4 vCPUs (AMD EPYC), summing to 73 s.", "Its runs, timed or not, include those on the perfect crystal, and any on an element, but not those behind its hull of competing phases."]}}